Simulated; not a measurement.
{"material": "Pb(001) on C(110) (diamond structure)", "family": "metal films on covalent crystals", "design": {"metal": "Pb(001)", "substrate": "diamond(110)"}, "interface": "Pb(001) on C(110) (diamond structure)", "metal_structure": "fcc", "model": "A clean film on a clean face, at 0 K. It is strained to a common cell with at least six of its atoms to a layer, and never to a smaller one or a multiple of that, even where the two lattices match, so it usually meets the face at many different sites. The work of adhesion is the work to part them, or twice the metal's surface energy if that is less. The contact angle follows from it by the Young–Dupré equation.", "method": "r²SCAN+rVV10 with PAW at 450 eV, in the DFT code. The learned potential PET-MAD searched for the face's reconstruction and the film's placing, and DFT relaxed the lowest that it found, with the ceramic's lower half held and the film's outer layers rigid. There is no dipole correction. Each material's crystal and surface energy, and an insulator's band edges, were calculated once beforehand, and aren't among this design's timed runs.", "check_against_measurements": {"summary": "This method failed its check. The work of adhesion was compared with published wetting, mostly read at second hand. Nearly all is of liquid drops, whose works were divided by 0.78, the median ratio of the liquids' measured tensions to the calculated surface energies. On 27 pairs, changes were 0.65 J/m² off, where 0.45 was allowed and predicting none gives 0.61, and the values were 0.7 J/m² too high on average, perhaps because the measured faces were oxidised. Changes of metal on one crystal were 0.44 off, against 0.70, and changes of crystal 0.92, against 0.36. The angle was not scored, and the height and the barrier are unchecked. Only six of the listed crystals were compared, and no film of Sb, Bi or a compound.", "properties": {}}, "work_of_adhesion_J_per_m2": 0.93, "work_to_part_J_per_m2": 1.7, "work_to_part_before_sides_relax_J_per_m2": 2.67, "work_to_part_by_PET_MAD_J_per_m2": 1.49, "given_back_as_sides_relax_J_per_m2": {"film": 0.37, "ceramic": 0.59}, "contact_angle_degrees": 0, "metal_surface_energy_J_per_m2": 0.47, "ceramic_surface_energy_mean_of_both_faces_J_per_m2": 5.98, "first_layer_above_highest_ceramic_atom_angstrom": 2.04, "first_layer_to_nearest_ceramic_atom": {"Pb–C": {"least_angstrom": 2.32, "mean_angstrom": 2.42, "film_atoms": 6, "film_atoms_near_the_least": 6, "near_means_within_angstrom": 0.35}}, "in_the_top_angstrom_of_a_cell_of_the_bare_face": "4 C", "area_angstrom2": 71.6, "film_principal_strains": [0.0157, -0.0424], "angle_as_laid_between_film_shortest_in_plane_bond_and_face_shortest_repeat_degrees": 46.7, "k_mesh": [5, 2, 1], "electron_barrier_with_HSE06_edges_eV": 3.97, "ceramic_HSE06_gap_on_its_mesh_eV": 5.34, "barrier_range_over_the_middle_atoms_eV": 0.19, "barrier_definition": "The bulk's HSE06 conduction edge, lined up on the electrostatic potential at the slab's middle atoms, less the slab's r²SCAN+rVV10 Fermi level. The range is the span of those atoms' line-ups. That span is between single sites of a thin, relaxed slab, and isn't the mean's error. In 173 test designs the innermost atoms alone moved the mean by at most about 0.25 eV.", "bulk_HSE06_and_r2SCAN_edges_seconds_on_16_CPUs": 7, "structure_relaxed_by_PET_MAD": {"cell_angstrom": [[5.032, 0.0, 0.0], [0.0, 14.232, 0.0], [0.0, 0.0, 28.47]], "elements": ["C", "C", "C", "C", "C", "C", "C", "C", "C", "C", "C", "C", "C", "C", "C", "C", "C", "C", "C", "C", "C", "C", "C", "C", "C", "C", "C", "C", "C", "C", "C", "C", "C", "C", "C", "C", "C", "C", "C", "C", "C", "C", "C", "C", "C", "C", "C", "C", "C", "C", "C", "C", "C", "C", "C", "C", "C", "C", "C", "C", "C", "C", "C", "C", "C", "C", "C", "C", "C", "C", "C", "C", "C", "C", "C", "C", "C", "C", "C", "C", "C", "C", "C", "C", "C", "C", "C", "C", "C", "C", "C", "C", "C", "C", "C", "C", "C", "C", "C", "C", "C", "C", "C", "C", "C", "C", "C", "C", "C", "C", "C", "C", "Pb", "Pb", "Pb", "Pb", "Pb", "Pb", "Pb", "Pb", "Pb", "Pb", "Pb", "Pb", "Pb", "Pb", "Pb", "Pb", "Pb", "Pb", "Pb", "Pb", "Pb", "Pb", "Pb", "Pb"], "positions_angstrom": [[3.774, 2.775, 5.503], [3.774, 6.333, 5.503], [3.774, 9.891, 5.503], [3.774, 13.449, 5.503], [1.258, 2.775, 5.503], [1.258, 6.333, 5.503], [1.258, 9.891, 5.503], [1.258, 13.449, 5.503], [2.516, 14.127, 5.5], [2.516, 3.453, 5.5], [2.516, 7.011, 5.5], [2.516, 10.569, 5.5], [0.0, 14.127, 5.5], [0.0, 3.453, 5.5], [0.0, 7.011, 5.5], [0.0, 10.569, 5.5], [0.0, 0.923, 6.558], [0.0, 4.481, 6.558], [0.0, 8.039, 6.558], [0.0, 11.598, 6.558], [2.516, 0.923, 6.558], [2.516, 4.481, 6.558], [2.516, 8.039, 6.558], [2.516, 11.598, 6.558], [3.774, 1.745, 6.558], [3.774, 5.303, 6.558], [3.774, 8.861, 6.558], [3.774, 12.419, 6.558], [1.258, 1.745, 6.558], [1.258, 5.303, 6.558], [1.258, 8.861, 6.558], [1.258, 12.419, 6.558], [3.774, 2.672, 7.852], [3.774, 6.23, 7.852], [3.774, 9.788, 7.852], [3.774, 13.346, 7.852], [1.258, 2.672, 7.852], [1.258, 6.23, 7.852], [1.258, 9.788, 7.852], [1.258, 13.346, 7.852], [2.516, 14.229, 7.852], [2.516, 3.555, 7.852], [2.516, 7.113, 7.852], [2.516, 10.671, 7.852], [0.0, 14.229, 7.852], [0.0, 3.555, 7.852], [0.0, 7.113, 7.852], [0.0, 10.671, 7.852], [0.0, 0.89, 9.108], [0.0, 4.448, 9.108], [0.0, 8.006, 9.108], [0.0, 11.564, 9.108], [2.516, 0.89, 9.108], [2.516, 4.448, 9.108], [2.516, 8.006, 9.108], [2.516, 11.564, 9.108], [1.258, 1.779, 9.108], [1.258, 5.337, 9.108], [1.258, 8.895, 9.108], [1.258, 12.453, 9.108], [3.774, 1.779, 9.108], [3.774, 5.337, 9.108], [3.774, 8.895, 9.108], [3.774, 12.453, 9.108], [3.776, 2.665, 10.37], [3.776, 6.232, 10.371], [3.771, 9.781, 10.37], [3.771, 13.348, 10.371], [1.255, 2.665, 10.37], [1.255, 6.232, 10.371], [1.26, 9.781, 10.37], [1.26, 13.348, 10.371], [2.516, 14.235, 10.367], [2.516, 3.554, 10.362], [2.516, 7.114, 10.381], [2.516, 10.671, 10.365], [-0.0, 14.23, 10.381], [-0.0, 3.554, 10.365], [-0.0, 7.119, 10.367], [-0.0, 10.67, 10.362], [-0.001, 0.9, 11.68], [-0.001, 4.454, 11.626], [-0.001, 8.015, 11.632], [-0.0, 11.614, 11.637], [2.515, 0.899, 11.632], [2.516, 4.498, 11.637], [2.515, 8.016, 11.68], [2.515, 11.57, 11.626], [1.257, 1.755, 11.646], [1.249, 5.33, 11.638], [1.258, 8.87, 11.644], [1.266, 12.446, 11.638], [3.774, 1.754, 11.644], [3.782, 5.33, 11.638], [3.773, 8.871, 11.646], [3.765, 12.446, 11.638], [3.754, 2.74, 12.827], [3.789, 6.273, 12.854], [3.794, 9.855, 12.828], [3.759, 13.387, 12.854], [1.278, 2.739, 12.828], [1.243, 6.271, 12.854], [1.238, 9.856, 12.827], [1.273, 13.389, 12.854], [2.516, 14.21, 12.857], [2.516, 3.483, 12.701], [2.516, 7.009, 12.882], [2.516, 10.621, 12.839], [-0.0, 14.125, 12.882], [0.0, 3.504, 12.839], [-0.0, 7.094, 12.857], [-0.0, 10.6, 12.701], [0.012, 4.897, 14.72], [2.522, 1.664, 14.689], [0.006, 8.781, 14.689], [2.526, 6.914, 15.552], [0.01, 14.03, 15.552], [2.528, 12.013, 14.72], [2.509, 4.472, 17.772], [-0.008, 2.362, 17.732], [2.508, 9.478, 17.732], [-0.001, 6.995, 17.955], [2.515, 14.112, 17.955], [-0.007, 11.588, 17.772], [-0.018, 4.61, 20.493], [2.498, 2.238, 20.493], [-0.018, 9.354, 20.493], [2.498, 6.982, 20.493], [-0.018, 14.098, 20.493], [2.498, 11.726, 20.493], [2.498, 4.61, 22.97], [-0.018, 2.238, 22.97], [2.498, 9.354, 22.97], [-0.018, 6.982, 22.97], [2.498, 14.098, 22.97], [-0.018, 11.726, 22.97]]}, "structure_relaxed_by_DFT": {"cell_angstrom": [[5.032, 0.0, 0.0], [0.0, 14.232, 0.0], [0.0, 0.0, 28.47]], "elements": ["C", "C", "C", "C", "C", "C", "C", "C", "C", "C", "C", "C", "C", "C", "C", "C", "C", "C", "C", "C", "C", "C", "C", "C", "C", "C", "C", "C", "C", "C", "C", "C", "C", "C", "C", "C", "C", "C", "C", "C", "C", "C", "C", "C", "C", "C", "C", "C", "C", "C", "C", "C", "C", "C", "C", "C", "C", "C", "C", "C", "C", "C", "C", "C", "C", "C", "C", "C", "C", "C", "C", "C", "C", "C", "C", "C", "C", "C", "C", "C", "C", "C", "C", "C", "C", "C", "C", "C", "C", "C", "C", "C", "C", "C", "C", "C", "C", "C", "C", "C", "C", "C", "C", "C", "C", "C", "C", "C", "C", "C", "C", "C", "Pb", "Pb", "Pb", "Pb", "Pb", "Pb", "Pb", "Pb", "Pb", "Pb", "Pb", "Pb", "Pb", "Pb", "Pb", "Pb", "Pb", "Pb", "Pb", "Pb", "Pb", "Pb", "Pb", "Pb"], "positions_angstrom": [[3.774, 2.775, 5.503], [3.774, 6.333, 5.503], [3.774, 9.891, 5.503], [3.774, 13.449, 5.503], [1.258, 2.775, 5.503], [1.258, 6.333, 5.503], [1.258, 9.891, 5.503], [1.258, 13.449, 5.503], [2.516, 14.127, 5.5], [2.516, 3.453, 5.5], [2.516, 7.011, 5.5], [2.516, 10.569, 5.5], [0.0, 14.127, 5.5], [0.0, 3.453, 5.5], [0.0, 7.011, 5.5], [0.0, 10.569, 5.5], [0.0, 0.923, 6.558], [0.0, 4.481, 6.558], [0.0, 8.039, 6.558], [0.0, 11.598, 6.558], [2.516, 0.923, 6.558], [2.516, 4.481, 6.558], [2.516, 8.039, 6.558], [2.516, 11.598, 6.558], [3.774, 1.745, 6.558], [3.774, 5.303, 6.558], [3.774, 8.861, 6.558], [3.774, 12.419, 6.558], [1.258, 1.745, 6.558], [1.258, 5.303, 6.558], [1.258, 8.861, 6.558], [1.258, 12.419, 6.558], [3.774, 2.672, 7.852], [3.774, 6.23, 7.852], [3.774, 9.788, 7.852], [3.774, 13.346, 7.852], [1.258, 2.672, 7.852], [1.258, 6.23, 7.852], [1.258, 9.788, 7.852], [1.258, 13.346, 7.852], [2.516, 14.229, 7.852], [2.516, 3.555, 7.852], [2.516, 7.113, 7.852], [2.516, 10.671, 7.852], [0.0, 14.229, 7.852], [0.0, 3.555, 7.852], [0.0, 7.113, 7.852], [0.0, 10.671, 7.852], [0.0, 0.89, 9.108], [0.0, 4.448, 9.108], [0.0, 8.006, 9.108], [0.0, 11.564, 9.108], [2.516, 0.89, 9.108], [2.516, 4.448, 9.108], [2.516, 8.006, 9.108], [2.516, 11.564, 9.108], [1.258, 1.779, 9.108], [1.258, 5.337, 9.108], [1.258, 8.895, 9.108], [1.258, 12.453, 9.108], [3.774, 1.779, 9.108], [3.774, 5.337, 9.108], [3.774, 8.895, 9.108], [3.774, 12.453, 9.108], [3.777, 2.667, 10.37], [3.777, 6.232, 10.37], [3.771, 9.783, 10.37], [3.771, 13.348, 10.37], [1.255, 2.667, 10.37], [1.255, 6.232, 10.37], [1.261, 9.783, 10.37], [1.261, 13.348, 10.37], [2.516, 14.232, 10.364], [2.516, 3.551, 10.364], [2.516, 7.111, 10.38], [2.516, 10.671, 10.365], [0.0, 14.227, 10.38], [0.0, 3.555, 10.365], [0.0, 7.116, 10.364], [0.0, 10.667, 10.364], [0.0, 0.891, 11.674], [0.0, 4.452, 11.627], [0.0, 8.012, 11.627], [0.0, 11.614, 11.639], [2.516, 0.896, 11.627], [2.516, 4.498, 11.639], [2.516, 8.007, 11.674], [2.516, 11.568, 11.627], [1.259, 1.752, 11.639], [1.248, 5.331, 11.638], [1.258, 8.868, 11.639], [1.268, 12.448, 11.638], [3.774, 1.752, 11.639], [3.784, 5.332, 11.638], [3.775, 8.868, 11.639], [3.764, 12.448, 11.638], [3.755, 2.734, 12.823], [3.79, 6.27, 12.846], [3.794, 9.85, 12.823], [3.758, 13.385, 12.846], [1.278, 2.734, 12.824], [1.242, 6.269, 12.846], [1.239, 9.85, 12.823], [1.274, 13.386, 12.846], [2.516, 14.208, 12.846], [2.516, 3.481, 12.706], [2.516, 7.016, 12.873], [2.516, 10.617, 12.825], [0.0, 14.132, 12.873], [0.0, 3.501, 12.825], [0.0, 7.092, 12.846], [0.0, 10.597, 12.706], [0.002, 4.831, 14.728], [2.518, 1.668, 14.652], [0.002, 8.784, 14.652], [2.519, 6.85, 15.348], [0.003, 13.966, 15.348], [2.518, 11.947, 14.728], [2.5, 4.498, 17.723], [-0.017, 2.428, 17.444], [2.499, 9.544, 17.444], [-0.007, 7.056, 17.874], [2.509, 14.172, 17.874], [-0.016, 11.614, 17.723], [-0.014, 4.622, 20.28], [2.502, 2.25, 20.28], [-0.014, 9.366, 20.28], [2.502, 6.994, 20.28], [-0.014, 14.11, 20.28], [2.502, 11.738, 20.28], [2.502, 4.622, 22.757], [-0.014, 2.25, 22.757], [2.502, 9.366, 22.757], [-0.014, 6.994, 22.757], [2.502, 14.11, 22.757], [-0.014, 11.738, 22.757]]}, "work_of_adhesion_is_capped": "The calculated work to part is larger than the metal's own work of cohesion, so the work of adhesion is the latter. The work to part is the interface's, and a margin of under about 0.1 J/m² doesn't settle which would break first.", "run_times": ["search of a film's placings with PET-MAD (136 atoms): 72 s on 16 vCPUs (AMD EPYC).", "r²SCAN+rVV10 relaxation of a slab, 5 runs (24 to 136 atoms): 28 to 797 s each on 16 vCPUs (Intel Xeon).", "r²SCAN+rVV10 levels of a slab (136 atoms): 81 s on 16 vCPUs (Intel Xeon)."]}